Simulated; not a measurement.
{"molecule": "nacnac", "what": "The cross section and rate for the ionisation of the neutral radical of the N,N'-dimethyl-2,4-pentanediiminato ligand by electrons, with its polarisability, in the gas", "formula": "C7H13N2", "smiles": "C[N]C(C)=CC(C)=NC", "about": "Each species is calculated as one molecule in vacuum, in its lowest form found. Molecules are chosen to fill series, and some have never been made.", "method": {"structure": "The lowest form found of the neutral, a doublet, from starts that the learned potential OrbMol-v2 proposed. It was relaxed in ωB97X-D3(BJ), in PySCF.", "cross_section": "The binary-encounter-Bethe (BEB) model of Kim and Rudd (Phys. Rev. A 50, 3954), a formula with no fitted constant, on the binding and kinetic energies of Hartree–Fock orbitals from PySCF 2.15.1. Those are in def2-TZVP. The level with the largest share (98%) of the orbital that ωB97X-D3(BJ)'s ion lacks is moved to ωB97M-V's vertical ionisation energy, as is any that lies above that, and the others keep Hartree–Fock's energies, which are often too deep. The rates depend strongly on those levels, so they're rougher than the peak. It's the total over all the ions that a collision gives, but leaves out excitation followed by autoionisation. Orbitals of like energies are listed together.", "on_G₀W₀'s_levels": "The same sum, on ωB97X-D3(BJ)'s orbitals in that basis, with their binding energies from PySCF's G₀W₀ (density-fitted, by analytic continuation), and with no level moved. Each estimates a band of the photoelectron spectrum, without spin–orbit coupling, though beyond about 20 eV a real band often breaks up into satellites. Levels that DFT puts deeper than 40 eV only keep DFT's energies, and are marked so. A level's make-up is Löwdin's, in the free atoms' orbitals. Each spin has levels of its own, which only roughly stand for the ion's multiplets.", "dipole_and_polarisability": "ωB97M-V without its VV10 term, in PySCF, with all electrons in x2c-TZVPPall and diffuse functions. The polarisability is the electronic part alone, from the dipole in small static fields."}, "checks_against_measurements": ["On 13 measured peak cross sections of main-group molecules (etchants, CO2 and halides of Si, Ga, Ge and Sn), BEB on Hartree–Fock's levels is off by a mean of 1.54 Å² (20.6%), and it misses the limits that were set beforehand (20% in values, 50% in their differences, and 85% of those with the right sign). Its mean signed error is -9.8%, and its largest is 3.71 Å². Its differences between related molecules are 38% off, and 10 of the 11 that are clearly not zero have the right sign. On those 13, BEB on G₀W₀'s levels is off by 22.7%, and misses the limits too. On 7 more (alcohols, oxides of nitrogen and C2H2), which are too few to judge, the two are off by 12.5% and 20.6%, or 16.1% and 19.5% with a rough value for SiMe4.", "The rates, and the cross sections away from the peak, aren't checked.", "On 240 measured photoelectron bands up to 20 eV, of 50 small closed-shell molecules with no metal (matched in order), G₀W₀ is off by a mean of 0.24 eV (1.6%) and at most 1.0 eV, which passes the limit of 3% that was set beforehand. On 58 measured first bands of closed shells, many with heavy atoms, G₀W₀ is off by a mean of 0.15 eV (1.3%) and at most 0.5 eV, which passes the limit of 3% that was set beforehand. Radicals' aren't checked.", "On 16 measured polarisabilities (of hydrides, halides, three metallocenes and OsO4), ωB97M-V is off by a mean of 0.31 Å³ (3.6%), which passes the limit of 6% that was set beforehand, as do its trends. It had no case like this one, so this counts as unchecked."], "doubts": ["Some of these results are doubtful; see the notes after them."], "vertical_ionisation_energy_eV": {"ωB97M-V": 7.7, "PBE0-D3(BJ)": 7.71, "r²SCAN-D4": 7.68, "B2GP-PLYP-D3(BJ)": 7.52, "CCSD(T)": 7.73}, "Hartree–Fock_orbitals_[binding_eV,kinetic_eV,electrons]": [[9.6, 39.7, 1, "moved to the ionisation energy"], [10.1, 33.3, 1], [10.4, 47.4, 1], [10.6, 47.1, 1], [10.9, 47.5, 1], [11.2, 47.1, 1], [11.5, 30.4, 1], [12.1, 39.3, 1], [12.9, 32.9, 1], [13.8, 35.9, 2], [14.2, 37.9, 2], [14.5, 29.9, 2], [14.9, 29.2, 2], [15.0, 26.6, 4], [15.7, 34.2, 2], [15.9, 24.8, 1], [16.3, 37.3, 2], [16.5, 24.0, 1], [16.6, 28.5, 1], [17.1, 27.6, 1], [17.5, 32.2, 3], [17.8, 33.2, 1], [18.8, 37.8, 2], [20.3, 41.5, 2], [23.6, 41.7, 1], [24.4, 41.4, 1], [25.5, 37.5, 4], [27.1, 38.3, 2], [28.0, 40.6, 1], [28.6, 41.0, 1], [32.8, 47.9, 2], [33.8, 51.2, 2], [305.9, 435.9, 14], [423.1, 601.9, 4]], "BEB_cross_section_Å²": {"8 eV": 0.031, "10 eV": 0.25, "12 eV": 0.809, "15 eV": 2.23, "20 eV": 6.36, "30 eV": 13.0, "50 eV": 18.9, "70 eV": 20.3, "100 eV": 20.0, "200 eV": 16.1, "500 eV": 9.51, "1000 eV": 5.78}, "its_peak": {"eV": 78, "Å²": 20.4}, "BEB_rate_coefficient_for_Maxwellian_electrons_m³_per_s": {"kT = 2 eV": {"value": 5e-16, "with_the_methods'_highest_and_lowest_ionisation_energies": [4.9e-16, 5.3e-16]}, "kT = 3 eV": {"value": 3.6e-15, "with_the_methods'_highest_and_lowest_ionisation_energies": [3.6e-15, 3.8e-15]}, "kT = 5 eV": {"value": 2.4e-14, "with_the_methods'_highest_and_lowest_ionisation_energies": [2.4e-14, 2.4e-14]}, "kT = 10 eV": {"value": 1.3e-13, "with_the_methods'_highest_and_lowest_ionisation_energies": [1.3e-13, 1.3e-13]}}, "on_G₀W₀'s_levels": {"G₀W₀_levels_[binding_eV,kinetic_eV,electrons,make-up]": [[8.0, 42.4, 1, "48% N 2p, 45% C 2p"], [9.2, 49.2, 1, "62% N 2p"], [9.4, 48.9, 2, "62% N 2p"], [9.6, 48.7, 1, "62% N 2p"], [9.9, 36.0, 1, "49% C 2p, 36% N 2p"], [10.7, 38.6, 1, "48% N 2p, 34% C 2p"], [11.1, 32.0, 1, "63% C 2p"], [11.8, 31.8, 1, "64% C 2p"], [12.8, 37.0, 2, "66% C 2p, 24% H 1s"], [13.1, 39.2, 2, "64% C 2p, 22% H 1s"], [13.6, 30.5, 2, "58% C 2p, 36% H 1s"], [14.1, 26.8, 2, "62% C 2p, 34% H 1s"], [14.1, 28.9, 4, "59% C 2p, 35% H 1s"], [14.5, 35.0, 2, "54% C 2p, 24% H 1s"], [15.0, 26.7, 2, "57% C 2p, 24% H 1s"], [15.0, 37.6, 2, "62% C 2p"], [15.5, 25.6, 2, "60% C 2p, 22% H 1s"], [15.9, 32.7, 3, "58% C 2p"], [16.2, 33.6, 1, "56% C 2p"], [16.9, 37.3, 2, "44% C 2p, 21% H 1s"], [18.2, 41.9, 2, "52% C 2p"], [21.2, 42.8, 2, "38% C 2s, 26% H 1s"], [22.5, 38.6, 4, "41% C 2s, 28% H 1s"], [23.7, 39.3, 2, "50% C 2s, 22% H 1s"], [24.5, 41.9, 2, "51% C 2s"], [28.0, 50.8, 2, "40% N 2s, 29% C 2s"], [28.3, 49.0, 2, "39% C 2s, 36% N 2s"], [280.0, 435.5, 14, "99% C 1s", "DFT's"], [391.8, 601.4, 4, "100% N 1s", "DFT's"]], "BEB_cross_section_Å²": {"8 eV": 0.000262, "10 eV": 0.332, "12 eV": 1.24, "15 eV": 3.27, "20 eV": 8.4, "30 eV": 15.9, "50 eV": 22.1, "70 eV": 23.4, "100 eV": 22.8, "200 eV": 18.1, "500 eV": 10.6, "1000 eV": 6.42}, "its_peak": {"eV": 74, "Å²": 23.5}, "BEB_rate_coefficient_for_Maxwellian_electrons_m³_per_s": {"kT = 2 eV": 6.8e-16, "kT = 3 eV": 5e-15, "kT = 5 eV": 3.1e-14, "kT = 10 eV": 1.6e-13}, "agreement": "Its first level, at 8.00 eV, is 4% above ωB97M-V's vertical ionisation energy. Its peak is 15% above that on Hartree–Fock's levels, and its rate at kT = 3 eV is 37% above theirs."}, "in_ωB97M-V": {"dipole_moment_D": 1.55, "mean_polarisability_Å³": 17.1}, "atoms_in_ωB97X-D3(BJ)_Å": "C 0.000 0.000 0.000; N -1.393 0.100 -0.385; C -1.673 0.245 -1.647; C -0.603 0.310 -2.722; C -3.038 0.351 -2.078; C -4.259 0.325 -1.303; C -4.236 0.168 0.199; N -5.332 0.447 -2.026; C -6.637 0.437 -1.392; H 0.574 0.901 -0.286; H 0.499 -0.866 -0.473; H 0.072 -0.119 1.091; H 0.083 1.152 -2.537; H -1.039 0.434 -3.722; H 0.006 -0.608 -2.721; H -3.219 0.470 -3.149; H -5.246 0.170 0.627; H -3.643 0.973 0.654; H -3.723 -0.764 0.474; H -6.754 1.263 -0.668; H -6.831 -0.508 -0.854; H -7.410 0.551 -2.165", "notes_on_the_results": {"doubts": ["In the reference determinant of B2GP-PLYP-D3(BJ), nacnac is a mixture of spins (⟨S²⟩ is 0.94, against 0.75 for a pure doublet), which makes B2GP-PLYP-D3(BJ) less sure."]}, "run_times": ["ωB97X-D3(BJ) relaxations of a neutral species, with its vibrations, and its single points in four functionals and with spin–orbit coupling, and its ions at that structure, its Hartree–Fock orbitals and its dipole in small fields, in PySCF (22 atoms): 1,547 s on 8 vCPUs (AMD EPYC).", "ωB97X-D3(BJ) single points of a neutral and its cation, with the neutral's Hartree–Fock orbitals and G0W0 levels, in PySCF (22 atoms): 260 s on 8 vCPUs (AMD EPYC)."]}